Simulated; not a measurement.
{"subject": "Diffusion of In along the Σ13 (510)[001] symmetric tilt boundary of Cu (fcc)", "series": ["Solutes and the host's own atoms diffusing along the Σ13 (510)[001] symmetric tilt boundary of Cu (fcc), in which the moving element changes", "Diffusion of In along grain boundaries of Cu (fcc), in which the boundary changes", "Diffusion of In along the Σ13 (510)[001] symmetric tilt boundary of metals, in which the host changes"], "method": "Plane-wave PAW r²SCAN, at a cutoff of 450 eV, with no spin–orbit coupling, zero-point energy, tunnelling or entropy. The periodic cell has 204 sites and one defect, 9.1 Å from its images. Its size is fixed, as are the atoms at its second boundary, 12.1 Å away. The perfect crystal's cell has 108 sites, and meshes that are about as dense. A learned potential proposed the defect's forms and the hops between them, some of several atoms at once, within about 4.5 Å of the boundary. An optimiser of ours then relaxed on r²SCAN's forces the forms that might be lowest, and the forms and saddles of the lowest routes, aiming at 0.03 eV/Å, on 4 k-points and with a Gaussian smearing of 0.25 eV. Those runs had no spin. It passed by those of the host's hops that the potential, corrected by the case's DFT results, put about 0.3 eV or more under their route's top. For some lesser hop it found only a path that stays under the route's top, and no saddle. Hops in which atoms pass from site to site in a ring round the cell were left out. Each relaxed hop was traced from end to end, in steps that move no atom by more than about 1 Å, so a short one may have no points but its ends and its top. No frequencies were calculated. Each energy is a single point on 25 k-points, with a search for lower electronic states, extrapolated from a smearing of 0.15 eV. There the program solves a few k-points and interpolates to the rest, and the search's trials take a coarser mesh. The other methods are such single points on r²SCAN's deciding structures, on 25 k-points, scaled to their own volume of Cu: PBEsol (360 eV, lengths × 0.9964) and RPBE (360 eV, lengths × 1.0269). Lengths, charges and moments are r²SCAN's. A route is a chain of hops that carries In on without end, at least partly along the named direction, and its migration barrier is its highest point over that defect's lowest form. A guest and its vacancy or extra atom travel together, within about half the cell's width, so routes on which they part are left out. Each activation energy counts from the lowest state in its own cell, so where the boundary binds the mover it can have a higher one than the crystal and still carry more. An activation energy adds the cost of forming that defect from the lowest state of In in the same cell, with the host's atoms taken from or given to the perfect crystal.", "known_errors": "In random cases without a gap, a second search, twice as hard and on another potential, changed the easiest direction's value by 0.03 eV on average (2% of the mean value), and by over 0.1 eV in 4 of 32, and the other direction's by 0.02 eV on average (1% of the mean value), and by over 0.1 eV in 3 of 32. In tests, mostly of metals' grain boundaries, a new search in a cell of about twice the area changed the easiest direction's value by 0.15 eV on average (8% of the mean value), and by over 0.1 eV in 7 of 12, and the other direction's by 0.13 eV on average (6% of the mean value), and by over 0.1 eV in 3 of 11. One ordered boundary or interface at 0 K isn't a real one, which is more disordered and has many routes.", "lab_check": "This sort missed its lab check, of activation energies in metals. Differences between guests in one metal were off by 0.41 eV, or 148% of their measured size. Differences between metals' self-diffusion were off by 0.50 eV, or 54% of their measured size. Most guests' measurements are of the triple product, which includes segregation, and were compared with the route's top over the guest in the perfect crystal. The median of three of our higher-energy boundaries stood for a polycrystal. Each was taken in its easiest direction, though a real polycrystal needs the harder ones too.", "clean_boundary": {"method": "r²SCAN", "crystal": "fcc", "sigma": 13, "disorientation_deg": 22.62, "energy_J_m2": 0.942, "excess_volume_A": 0.22, "work_of_separation_J_m2": 2.78, "roomiest_hole_radius_A": 2.04, "roomiest_hole_radius_in_the_bulk_A": 1.79, "repeat_in_coincidence_cells": 1, "found_by": "A search of 1,031 trials on interatomic potentials, ranked by the learned PET-MAD, varied the grains' slide, the boundary's number of atoms and its repeat, at the crystal's composition. r²SCAN relaxed the lowest candidates, and this is the lowest of those that ended soundly, or the simplest that ties with it. Another form lies within 3% of its energy."}, "in_the_perfect_crystal": [{"defect": "In on a site", "searched": {"PET-MAD": {"starts": 5, "forms": 1}, "r²SCAN": {"forms": 1}}, "forms": [{"form": "A", "In": {"neighbours_A": {"Cu": [2.61, 2.61, 2.61, 2.61, 2.61, 2.62, 2.62, 2.62, 2.62, 2.62, 2.62, 2.62]}, "next_atom_beyond_those_A": 3.58, "Voronoi_volume_A3": 12.6, "from_the_nearest_Cu_site_A": 0.0, "Bader_charge_e": 0.42}, "over_the_lowest_form_eV": {"r²SCAN": 0.0}}], "lowest_form_over_the_lowest_state_of_In_here_eV": {"r²SCAN": 0.0, "PBEsol": 0.0, "RPBE": 0.0}}, {"defect": "In in place of Cu, with one Cu vacancy", "searched": {"PET-MAD": {"starts": 20, "forms": 5, "paths": 9}, "r²SCAN": {"forms": 2, "paths": 2, "further_tops_looked_at": 1}}, "forms": [{"form": "A", "In": {"neighbours_A": {"Cu": [2.56, 2.56, 2.56, 2.56, 2.61, 2.61, 2.69, 2.69, 2.69, 2.69, 2.76]}, "next_atom_beyond_those_A": 3.38, "Voronoi_volume_A3": 14.1, "from_the_nearest_Cu_site_A": 0.22, "Bader_charge_e": 0.43}, "emptiest_Cu_site_before_it_was_emptied": {"neighbours_A": {"Cu": [2.53, 2.53, 2.53, 2.53, 2.53, 2.53, 2.53, 2.53, 2.53, 2.53, 2.53, 2.53]}, "next_atom_beyond_those_A": 3.58, "Voronoi_volume_A3": 11.4}, "nearest_atom_to_that_site_now_A": 2.31, "In_to_that_A": 2.31, "over_the_lowest_form_eV": {"r²SCAN": 0.0}}, {"form": "B", "In": {"neighbours_A": {"Cu": [2.61, 2.61, 2.61, 2.61, 2.61, 2.62, 2.62, 2.62, 2.62, 2.62, 2.62, 2.62]}, "next_atom_beyond_those_A": 3.56, "Voronoi_volume_A3": 12.7, "from_the_nearest_Cu_site_A": 0.02, "Bader_charge_e": 0.42}, "emptiest_Cu_site_before_it_was_emptied": {"neighbours_A": {"Cu": [2.53, 2.53, 2.53, 2.53, 2.53, 2.53, 2.53, 2.53, 2.53, 2.53, 2.53, 2.53]}, "next_atom_beyond_those_A": 3.58, "Voronoi_volume_A3": 11.4}, "nearest_atom_to_that_site_now_A": 2.43, "In_to_that_A": 4.36, "over_the_lowest_form_eV": {"r²SCAN": 0.29}}], "lowest_form_over_the_lowest_state_of_In_here_eV": {"r²SCAN": 0.86, "PBEsol": 0.96, "RPBE": 0.75}, "main_hops": [{"hop": 1, "between_forms": ["A", "A"], "atoms_that_move_A": [["In", 2.09]], "In_at_the_top": {"neighbours_A": {"Cu": [2.46, 2.46, 2.46, 2.46, 2.78, 2.79, 2.79, 2.79]}, "next_atom_beyond_those_A": 3.32, "Voronoi_volume_A3": 15.6, "Bader_charge_e": 0.5}, "top_over_its_two_ends_eV": {"r²SCAN": [0.43, 0.43]}, "top_over_the_lowest_form_eV": {"r²SCAN": 0.43}}, {"hop": 2, "between_forms": ["A", "B"], "atoms_that_move_A": [["Cu", 2.42]], "Cu_at_the_top": {"neighbours_A": {"Cu": [2.34, 2.34, 2.34, 2.35]}, "next_atom_beyond_those_A": 2.74, "Voronoi_volume_A3": 14.5, "Bader_charge_e": 0.07}, "top_over_its_two_ends_eV": {"r²SCAN": [0.83, 0.54]}, "top_over_the_lowest_form_eV": {"r²SCAN": 0.83}}], "lowest_route_in_any_direction": {"hops_in_a_repeat": 7, "repeat_A": 2.53, "highest_hop": 2, "migration_barrier_eV": {"r²SCAN": 0.83, "PBEsol": 0.84, "RPBE": 0.71}}}, {"defect": "In as an interstitial, or on a site beside an interstitial Cu atom", "not_calculated": "The learned potential put this defect's forms, and any routes that it found, over 1 eV above another's."}], "at_the_boundary": [{"defect": "In on a site", "searched": {"PET-MAD": {"starts": 31, "forms": 15}, "r²SCAN": {"forms": 1}}, "forms": [{"form": "A", "In": {"height_A": 0.0, "neighbours_A": {"Cu": [2.68, 2.68, 2.72, 2.72, 2.72, 2.72, 2.9, 2.9, 2.95, 2.96, 2.96, 2.96, 3.01, 3.01]}, "next_atom_beyond_those_A": 3.61, "Voronoi_volume_A3": 15.7, "from_the_nearest_Cu_site_A": 0.01, "Bader_charge_e": 0.5}, "over_the_lowest_form_eV": {"r²SCAN": 0.0}}], "lowest_form_over_the_lowest_state_of_In_here_eV": {"r²SCAN": 0.0, "PBEsol": 0.0, "RPBE": 0.0}}, {"defect": "In in place of Cu, with one Cu vacancy", "searched": {"PET-MAD": {"starts": 292, "forms": 246, "paths": 334}, "r²SCAN": {"forms": 35, "paths": 19, "further_tops_looked_at": 10}}, "forms": [{"form": "A", "In": {"height_A": 0.0, "neighbours_A": {"Cu": [2.68, 2.68, 2.72, 2.72, 2.73, 2.73, 2.9, 2.9, 2.96, 2.96, 2.96, 2.96, 2.96, 2.97]}, "next_atom_beyond_those_A": 3.62, "Voronoi_volume_A3": 15.7, "from_the_nearest_Cu_site_A": 0.04, "Bader_charge_e": 0.51}, "emptiest_Cu_site_before_it_was_emptied": {"height_A": 0.0, "neighbours_A": {"Cu": [2.37, 2.37, 2.37, 2.37, 2.38, 2.38, 2.41, 2.41, 2.51, 2.51]}, "next_atom_beyond_those_A": 3.21, "Voronoi_volume_A3": 10.6}, "nearest_atom_to_that_site_now_A": 2.15, "In_to_that_A": 6.48, "over_the_lowest_form_eV": {"r²SCAN": 0.0}}, {"form": "B", "In": {"height_A": 0.0, "neighbours_A": {"Cu": [2.68, 2.68, 2.71, 2.71, 2.72, 2.72, 2.89, 2.9, 2.93, 2.94, 2.94, 2.95, 3.0, 3.0]}, "next_atom_beyond_those_A": 3.57, "Voronoi_volume_A3": 15.5, "from_the_nearest_Cu_site_A": 0.02, "Bader_charge_e": 0.5}, "emptiest_Cu_site_before_it_was_emptied": {"height_A": 0.0, "neighbours_A": {"Cu": [2.37, 2.37, 2.37, 2.37, 2.38, 2.38, 2.41, 2.41, 2.51, 2.51]}, "next_atom_beyond_those_A": 3.21, "Voronoi_volume_A3": 10.6}, "nearest_atom_to_that_site_now_A": 2.18, "In_to_that_A": 4.08, "over_the_lowest_form_eV": {"r²SCAN": 0.07}}, {"form": "C", "In": {"height_A": 0.0, "neighbours_A": {"Cu": [2.66, 2.71, 2.71, 2.8, 2.8, 2.84, 2.85, 2.92, 2.93, 3.04, 3.04, 3.12, 3.12, 3.4, 3.45]}, "next_atom_beyond_those_A": 3.81, "Voronoi_volume_A3": 17.5, "from_the_nearest_Cu_site_A": 0.28, "Bader_charge_e": 0.49}, "emptiest_Cu_site_before_it_was_emptied": {"height_A": 0.0, "neighbours_A": {"Cu": [2.56, 2.56, 2.56, 2.56, 2.6, 2.6, 2.62, 2.62, 2.62, 2.62, 2.67, 2.67]}, "next_atom_beyond_those_A": 3.58, "Voronoi_volume_A3": 12.6}, "nearest_atom_to_that_site_now_A": 2.28, "In_to_that_A": 2.28, "over_the_lowest_form_eV": {"r²SCAN": 0.71}}, {"form": "D", "In": {"height_A": 0.06, "neighbours_A": {"Cu": [2.63, 2.64, 2.69, 2.69, 2.71, 2.71, 2.72, 2.72, 2.75, 2.75, 2.88, 2.89, 3.09]}, "next_atom_beyond_those_A": 3.57, "Voronoi_volume_A3": 14.3, "from_the_nearest_Cu_site_A": 0.21, "Bader_charge_e": 0.38}, "emptiest_Cu_site_before_it_was_emptied": {"height_A": 1.16, "neighbours_A": {"Cu": [2.31, 2.36, 2.41, 2.42, 2.42, 2.5, 2.56, 2.56, 2.65, 2.65]}, "next_atom_beyond_those_A": 3.36, "Voronoi_volume_A3": 11.9}, "nearest_atom_to_that_site_now_A": 2.03, "In_to_that_A": 3.43, "over_the_lowest_form_eV": {"r²SCAN": 0.74}}, {"form": "E", "In": {"height_A": 0.0, "neighbours_A": {"Cu": [2.64, 2.64, 2.67, 2.68, 2.68, 2.76, 2.89, 2.9, 3.03, 3.07, 3.08, 3.14, 3.14, 3.31]}, "next_atom_beyond_those_A": 3.85, "Voronoi_volume_A3": 17.2, "from_the_nearest_Cu_site_A": 0.51, "Bader_charge_e": 0.45}, "emptiest_Cu_site_before_it_was_emptied": {"height_A": 0.0, "neighbours_A": {"Cu": [2.56, 2.56, 2.65, 2.65, 2.65, 2.65, 2.84, 2.84, 2.92, 2.92, 2.92, 2.92, 3.0, 3.0]}, "next_atom_beyond_those_A": 3.58, "Voronoi_volume_A3": 14.6}, "nearest_atom_to_that_site_now_A": 2.07, "In_to_that_A": 2.07, "over_the_lowest_form_eV": {"r²SCAN": 0.85}}, {"form": "F", "In": {"height_A": 2.89, "neighbours_A": {"Cu": [2.53, 2.53, 2.61, 2.63, 2.64, 2.65, 2.65, 2.72, 2.73, 2.73, 2.76, 2.87]}, "next_atom_beyond_those_A": 3.4, "Voronoi_volume_A3": 13.8, "from_the_nearest_Cu_site_A": 0.29, "Bader_charge_e": 0.42}, "emptiest_Cu_site_before_it_was_emptied": {"height_A": 1.16, "neighbours_A": {"Cu": [2.31, 2.36, 2.41, 2.42, 2.42, 2.5, 2.56, 2.56, 2.65, 2.65]}, "next_atom_beyond_those_A": 3.36, "Voronoi_volume_A3": 11.9}, "nearest_atom_to_that_site_now_A": 1.93, "In_to_that_A": 2.22, "over_the_lowest_form_eV": {"r²SCAN": 1.2}}, {"form": "G", "In": {"height_A": 1.08, "neighbours_A": {"Cu": [2.45, 2.47, 2.56, 2.57, 2.57, 2.69, 2.7, 2.79, 2.79]}, "next_atom_beyond_those_A": 3.35, "Voronoi_volume_A3": 14.9, "from_the_nearest_Cu_site_A": 0.2, "Bader_charge_e": 0.39}, "emptiest_Cu_site_before_it_was_emptied": {"height_A": 3.15, "neighbours_A": {"Cu": [2.44, 2.44, 2.48, 2.48, 2.5, 2.5, 2.53, 2.57, 2.57, 2.61, 2.62, 2.62]}, "next_atom_beyond_those_A": 3.21, "Voronoi_volume_A3": 11.4}, "nearest_atom_to_that_site_now_A": 2.29, "In_to_that_A": 2.67, "over_the_lowest_form_eV": {"r²SCAN": 1.49}}, {"form": "H", "In": {"height_A": 3.66, "neighbours_A": {"Cu": [2.53, 2.53, 2.53, 2.62, 2.63, 2.64, 2.68, 2.68, 2.72, 2.73, 2.82]}, "next_atom_beyond_those_A": 3.25, "Voronoi_volume_A3": 14.0, "from_the_nearest_Cu_site_A": 0.25, "Bader_charge_e": 0.4}, "emptiest_Cu_site_before_it_was_emptied": {"height_A": 2.24, "neighbours_A": {"Cu": [2.36, 2.42, 2.42, 2.52, 2.54, 2.54, 2.6, 2.6, 2.6, 2.63, 2.92, 2.92]}, "next_atom_beyond_those_A": 3.35, "Voronoi_volume_A3": 12.0}, "nearest_atom_to_that_site_now_A": 2.01, "In_to_that_A": 2.27, "over_the_lowest_form_eV": {"r²SCAN": 1.52}}, {"form": "I", "In": {"height_A": 3.78, "neighbours_A": {"Cu": [2.53, 2.57, 2.57, 2.61, 2.61, 2.61, 2.62, 2.63, 2.65, 2.65, 2.73, 2.73]}, "next_atom_beyond_those_A": 3.42, "Voronoi_volume_A3": 12.8, "from_the_nearest_Cu_site_A": 0.04, "Bader_charge_e": 0.41}, "emptiest_Cu_site_before_it_was_emptied": {"height_A": 1.77, "neighbours_A": {"Cu": [2.38, 2.44, 2.49, 2.49, 2.51, 2.51, 2.52, 2.52, 2.61, 2.63, 2.63, 2.67]}, "next_atom_beyond_those_A": 3.35, "Voronoi_volume_A3": 11.4}, "nearest_atom_to_that_site_now_A": 2.17, "In_to_that_A": 4.3, "over_the_lowest_form_eV": {"r²SCAN": 1.93}}], "lowest_form_over_the_lowest_state_of_In_here_eV": {"r²SCAN": 0.29, "PBEsol": 0.3, "RPBE": 0.24}, "main_hops": [{"hop": 1, "between_forms": ["C", "E"], "atoms_that_move_A": [["In", 1.79]], "In_at_the_top": {"height_A": 0.0, "neighbours_A": {"Cu": [2.61, 2.61, 2.64, 2.64, 2.77, 2.87, 2.87, 2.87, 2.98]}, "next_atom_beyond_those_A": 3.28, "Voronoi_volume_A3": 18.0, "Bader_charge_e": 0.47}, "top_over_its_two_ends_eV": {"r²SCAN": [0.17, 0.02]}, "top_over_the_lowest_form_eV": {"r²SCAN": 0.88}}, {"hop": 2, "between_forms": ["D", "E"], "atoms_that_move_A": [["Cu", 2.64]], "Cu_at_the_top": {"height_A": 0.81, "neighbours_A": {"Cu": [2.3, 2.34, 2.44, 2.49, 2.54, 2.73]}, "next_atom_beyond_those_A": 2.91, "Voronoi_volume_A3": 15.4, "Bader_charge_e": 0.04}, "top_over_its_two_ends_eV": {"r²SCAN": [0.42, 0.31]}, "top_over_the_lowest_form_eV": {"r²SCAN": 1.16}}, {"hop": 3, "between_forms": ["F", "G"], "atoms_that_move_A": [["In", 2.4]], "In_at_the_top": {"height_A": 1.97, "neighbours_A": {"Cu": [2.43, 2.43, 2.45, 2.45, 2.54, 2.6, 2.71, 2.9]}, "next_atom_beyond_those_A": 3.22, "Voronoi_volume_A3": 15.0, "Bader_charge_e": 0.43}, "top_over_its_two_ends_eV": {"r²SCAN": [0.79, 0.51]}, "top_over_the_lowest_form_eV": {"r²SCAN": 1.99}}, {"hop": 4, "between_forms": ["one that isn't listed", "one that isn't listed"], "atoms_that_move_A": [["Cu", 2.46]], "Cu_at_the_top": {"height_A": 3.9, "neighbours_A": {"Cu": [2.35, 2.39, 2.44, 2.59, 2.65, 2.77, 2.78], "In": [2.55]}, "next_atom_beyond_those_A": 2.98, "Voronoi_volume_A3": 14.7, "Bader_charge_e": 0.04}, "top_over_the_lowest_form_eV": {"r²SCAN": 2.11}}, {"hop": 5, "between_forms": ["I", "H"], "atoms_that_move_A": [["Cu", 2.36], ["Cu", 2.29]], "Cu_at_the_top": {"height_A": 1.83, "neighbours_A": {"Cu": [2.33, 2.36, 2.43, 2.45, 2.49, 2.56, 2.65, 2.77]}, "next_atom_beyond_those_A": 3.01, "Voronoi_volume_A3": 13.5, "Bader_charge_e": 0.03}, "top_over_its_two_ends_eV": {"r²SCAN": [0.23, 0.64]}, "top_over_the_lowest_form_eV": {"r²SCAN": 2.16}}], "lowest_route_along_[001]": {"hops_in_a_repeat": 10, "repeat_A": {"[001]": 3.58, "[1-50]": 0.0}, "highest_hop": 2, "migration_barrier_eV": {"r²SCAN": 1.16, "PBEsol": 1.27, "RPBE": 1.0}}, "lowest_route_along_[1-50]": {"hops_in_a_repeat": 24, "repeat_A": {"[001]": 0.0, "[1-50]": 9.12}, "highest_hop": 5, "migration_barrier_eV": {"r²SCAN": 2.16, "PBEsol": 2.24, "RPBE": 1.86}}}, {"defect": "In as an interstitial, or on a site beside an interstitial Cu atom", "searched": {"PET-MAD": {"starts": 185, "forms": 109, "paths": 1941}, "r²SCAN": {"forms": 16, "paths": 10, "further_tops_looked_at": 9}}, "forms": [{"form": "A", "In": {"height_A": 0.01, "neighbours_A": {"Cu": [2.65, 2.69, 2.69, 2.7, 2.71, 2.75, 2.87, 2.92, 2.93, 2.93, 2.97, 3.01, 3.07, 3.08]}, "next_atom_beyond_those_A": 3.42, "Voronoi_volume_A3": 15.6, "from_the_nearest_Cu_site_A": 0.1, "Bader_charge_e": 0.5}, "Cu_atom_farthest_off_a_site": {"height_A": 0.11, "neighbours_A": {"Cu": [2.31, 2.33, 2.33, 2.35, 2.36, 2.37, 2.39, 2.48, 2.6, 2.6, 2.87]}, "next_atom_beyond_those_A": 3.63, "Voronoi_volume_A3": 10.5, "from_the_nearest_Cu_site_A": 1.82}, "In_to_that_A": 4.18, "host_atoms_well_off_their_sites": 1, "over_the_lowest_form_eV": {"r²SCAN": 0.0}}, {"form": "B", "In": {"height_A": 0.0, "neighbours_A": {"Cu": [2.43, 2.55, 2.55, 2.71, 2.71, 2.93, 2.94, 2.94, 2.95, 3.04, 3.04, 3.05, 3.06, 3.13, 3.13, 3.2]}, "next_atom_beyond_those_A": 3.71, "Voronoi_volume_A3": 15.1, "from_the_nearest_Cu_site_A": 0.42, "Bader_charge_e": 0.49}, "Cu_atom_farthest_off_a_site": {"height_A": 0.0, "neighbours_A": {"Cu": [2.3, 2.31, 2.37, 2.37, 2.39, 2.4, 2.45, 2.45, 2.76, 2.77], "In": [2.43]}, "next_atom_beyond_those_A": 3.49, "Voronoi_volume_A3": 10.5, "from_the_nearest_Cu_site_A": 2.01}, "In_to_that_A": 2.43, "host_atoms_well_off_their_sites": 1, "over_the_lowest_form_eV": {"r²SCAN": 0.36}}, {"form": "C", "In": {"height_A": 0.01, "neighbours_A": {"Cu": [2.59, 2.68, 2.69, 2.69, 2.7, 2.71, 2.71, 2.75, 2.76, 2.83, 2.89, 2.89]}, "next_atom_beyond_those_A": 3.3, "Voronoi_volume_A3": 14.6, "from_the_nearest_Cu_site_A": 0.18, "Bader_charge_e": 0.42}, "Cu_atom_farthest_off_a_site": {"height_A": 0.15, "neighbours_A": {"Cu": [2.29, 2.31, 2.34, 2.38, 2.38, 2.39, 2.41, 2.5, 2.53, 2.58, 2.95]}, "next_atom_beyond_those_A": 3.61, "Voronoi_volume_A3": 10.6, "from_the_nearest_Cu_site_A": 1.85}, "In_to_that_A": 4.01, "host_atoms_well_off_their_sites": 1, "over_the_lowest_form_eV": {"r²SCAN": 0.41}}, {"form": "D", "In": {"height_A": 0.0, "neighbours_A": {"Cu": [2.61, 2.62, 2.62, 2.66, 2.68, 2.7, 2.7, 2.9, 2.9, 2.91]}, "next_atom_beyond_those_A": 3.37, "Voronoi_volume_A3": 16.2, "from_the_nearest_Cu_site_A": 1.02, "Bader_charge_e": 0.48}, "Cu_atom_farthest_off_a_site": {"height_A": 0.01, "neighbours_A": {"Cu": [2.34, 2.34, 2.36, 2.37, 2.41, 2.42, 2.52, 2.74, 2.76, 2.76], "In": [2.61]}, "next_atom_beyond_those_A": 3.6, "Voronoi_volume_A3": 11.8, "from_the_nearest_Cu_site_A": 1.68}, "In_to_that_A": 2.61, "host_atoms_well_off_their_sites": 3, "over_the_lowest_form_eV": {"r²SCAN": 0.94}}, {"form": "E", "In": {"height_A": 1.76, "neighbours_A": {"Cu": [2.48, 2.53, 2.55, 2.59, 2.6, 2.62, 2.63, 2.65, 2.72, 2.76, 2.81]}, "next_atom_beyond_those_A": 3.26, "Voronoi_volume_A3": 13.5, "from_the_nearest_Cu_site_A": 0.05, "Bader_charge_e": 0.4}, "Cu_atom_farthest_off_a_site": {"height_A": 0.45, "neighbours_A": {"Cu": [2.36, 2.36, 2.37, 2.38, 2.41, 2.46, 2.52, 2.52, 2.56, 2.63]}, "next_atom_beyond_those_A": 3.29, "Voronoi_volume_A3": 12.1, "from_the_nearest_Cu_site_A": 1.68}, "In_to_that_A": 3.95, "host_atoms_well_off_their_sites": 3, "over_the_lowest_form_eV": {"r²SCAN": 1.79}}, {"form": "F", "In": {"height_A": 1.65, "neighbours_A": {"Cu": [2.44, 2.46, 2.51, 2.59, 2.59, 2.63, 2.63, 2.69, 2.77, 2.88, 2.91]}, "next_atom_beyond_those_A": 3.29, "Voronoi_volume_A3": 14.0, "from_the_nearest_Cu_site_A": 0.52, "Bader_charge_e": 0.46}, "Cu_atom_farthest_off_a_site": {"height_A": 0.01, "neighbours_A": {"Cu": [2.36, 2.36, 2.38, 2.38, 2.39, 2.41, 2.43, 2.54, 2.55, 2.85, 2.9], "In": [2.59]}, "next_atom_beyond_those_A": 3.82, "Voronoi_volume_A3": 10.8, "from_the_nearest_Cu_site_A": 1.83}, "In_to_that_A": 2.59, "host_atoms_well_off_their_sites": 3, "over_the_lowest_form_eV": {"r²SCAN": 2.51}}], "lowest_form_over_the_lowest_state_of_In_here_eV": {"r²SCAN": 0.27, "PBEsol": 0.28, "RPBE": 0.25}, "main_hops": [{"hop": 1, "between_forms": ["D", "C"], "atoms_that_move_A": [["Cu", 1.6], ["In", 1.39], ["Cu", 0.91]], "In_at_the_top": {"height_A": 0.01, "neighbours_A": {"Cu": [2.6, 2.62, 2.65, 2.65, 2.66, 2.69, 2.77, 2.85, 2.91, 2.95]}, "next_atom_beyond_those_A": 3.54, "Voronoi_volume_A3": 16.3, "Bader_charge_e": 0.47}, "top_over_its_two_ends_eV": {"r²SCAN": [0.01, 0.54]}, "top_over_the_lowest_form_eV": {"r²SCAN": 0.95}}, {"hop": 2, "between_forms": ["D", "B"], "atoms_that_move_A": [["Cu", 1.78], ["Cu", 1.68]], "Cu_at_the_top": {"height_A": 0.0, "neighbours_A": {"Cu": [2.4, 2.43, 2.43, 2.51, 2.63, 2.65, 2.65], "In": [2.62]}, "next_atom_beyond_those_A": 3.13, "Voronoi_volume_A3": 14.4, "Bader_charge_e": -0.01}, "top_over_its_two_ends_eV": {"r²SCAN": [0.06, 0.64]}, "top_over_the_lowest_form_eV": {"r²SCAN": 1.0}}, {"hop": 3, "between_forms": ["one that isn't listed", "one that isn't listed"], "atoms_that_move_A": [["Cu", 2.75], ["In", 2.62], ["Cu", 1.63]], "In_at_the_top": {"height_A": 0.41, "neighbours_A": {"Cu": [2.48, 2.49, 2.51, 2.55, 2.63, 2.66, 2.7, 2.92, 2.93, 2.95, 2.97, 3.03]}, "next_atom_beyond_those_A": 3.38, "Voronoi_volume_A3": 14.6, "Bader_charge_e": 0.44}, "top_over_the_lowest_form_eV": {"r²SCAN": 2.53}}, {"hop": 4, "between_forms": ["F", "one that isn't listed"], "atoms_that_move_A": [["Cu", 2.21], ["Cu", 2.18], ["Cu", 1.56]], "Cu_at_the_top": {"height_A": 1.9, "neighbours_A": {"Cu": [2.35, 2.39, 2.4, 2.5, 2.5, 2.55, 2.58, 2.71, 2.98], "In": [2.69]}, "next_atom_beyond_those_A": 3.38, "Voronoi_volume_A3": 13.4, "Bader_charge_e": -0.01}, "top_over_the_lowest_form_eV": {"r²SCAN": 2.55}}, {"hop": 5, "between_forms": ["one that isn't listed", "E"], "atoms_that_move_A": [["Cu", 3.39], ["Cu", 1.8]], "Cu_at_the_top": {"height_A": 1.94, "neighbours_A": {"Cu": [2.25, 2.29, 2.42, 2.44, 2.52, 2.55], "In": [2.54]}, "next_atom_beyond_those_A": 2.94, "Voronoi_volume_A3": 13.1, "Bader_charge_e": -0.04}, "top": "A saddle that converged only to 0.23 eV/Å.", "top_over_the_lowest_form_eV": {"r²SCAN": 2.56}}, {"hop": 6, "between_forms": ["E", "F"], "atoms_that_move_A": [["In", 2.18]], "In_at_the_top": {"height_A": 1.6, "neighbours_A": {"Cu": [2.41, 2.45, 2.5, 2.51, 2.61, 2.8, 2.82, 2.85, 2.94]}, "next_atom_beyond_those_A": 3.26, "Voronoi_volume_A3": 15.1, "Bader_charge_e": 0.51}, "top_over_its_two_ends_eV": {"r²SCAN": [0.8, 0.07]}, "top_over_the_lowest_form_eV": {"r²SCAN": 2.58}}], "lowest_route_along_[001]": {"hops_in_a_repeat": 7, "repeat_A": {"[001]": 3.58, "[1-50]": 0.0}, "highest_hop": 2, "migration_barrier_eV": {"r²SCAN": 1.0, "PBEsol": 1.04, "RPBE": 0.85}}, "lowest_route_along_[1-50]": {"hops_in_a_repeat": 16, "repeat_A": {"[001]": 7.15, "[1-50]": 9.12}, "highest_hop": 6, "migration_barrier_eV": {"r²SCAN": 2.58, "PBEsol": 2.65, "RPBE": 2.19}}}], "result": {"in the perfect crystal": {"carried_in_r²SCAN_by": "In in place of Cu, with one Cu vacancy", "activation_energy_eV": {"r²SCAN": 1.69, "PBEsol": 1.79, "RPBE": 1.46}}, "along [001]": {"carried_in_r²SCAN_by": "In as an interstitial, or on a site beside an interstitial Cu atom", "activation_energy_eV": {"r²SCAN": 1.27, "PBEsol": 1.32, "RPBE": 1.1}}, "along [1-50]": {"carried_in_r²SCAN_by": "In in place of Cu, with one Cu vacancy", "activation_energy_eV": {"r²SCAN": 2.45, "PBEsol": 2.54, "RPBE": 2.09}}, "segregation_energy_eV_negative_if_bound": {"r²SCAN": -1.2, "PBEsol": -1.22, "RPBE": -1.02}, "easiest_top_over_the_lowest_state_in_the_perfect_crystal_eV": {"r²SCAN": 0.07, "PBEsol": 0.11, "RPBE": 0.08}, "easiest_direction_less_the_perfect_crystal_eV": {"r²SCAN": -0.42, "PBEsol": -0.47, "RPBE": -0.36}, "agreement": "The methods agree on the sign. In r²SCAN, PBEsol and RPBE the activation energy is lower along the boundary. They span 0.11 eV, or 23% of the largest.", "with_the_segregation_energy_counted": {"about": "That difference plus the segregation energy is the change in the activation energy of the flux of In, while it's dilute and in equilibrium with the perfect crystal. A strongly bound one soon fills its sites, and then gains less.", "easiest_direction_less_the_perfect_crystal_eV": {"r²SCAN": -1.62, "PBEsol": -1.69, "RPBE": -1.38}, "agreement": "The methods agree on the sign. In r²SCAN, PBEsol and RPBE that flux has a lower activation energy along the boundary. They span 0.31 eV, or 18% of the largest."}, "log10_rates": {"about": "The common logarithm of (kT/h) exp(−E/kT), per second, with that activation energy as E. The prefactor is assumed, and entropies and correlation are left out, so it may be off by a few powers of ten.", "at_100_C": {"easiest direction": {"r²SCAN": -4.3, "PBEsol": -4.9, "RPBE": -2.0, "spread": 2.9}, "perfect crystal": {"r²SCAN": -9.9, "PBEsol": -11.3, "RPBE": -6.8, "spread": 4.5}}, "at_400_C": {"easiest direction": {"r²SCAN": 3.6, "PBEsol": 3.3, "RPBE": 4.9, "spread": 1.6}, "perfect crystal": {"r²SCAN": 0.5, "PBEsol": -0.3, "RPBE": 2.2, "spread": 2.5}}}}, "structures": {"of": "In as an interstitial, or on a site beside an interstitial Cu atom, at the boundary, relaxed in r²SCAN", "cell_A": [[10.727, 0.0, 0.0], [0.0, 9.1162, 0.0], [0.0, 0.0, 24.288]], "boundary_at_z_A": 12.14, "symbols": "Cu Cu Cu Cu Cu Cu Cu Cu Cu Cu Cu Cu Cu Cu Cu Cu Cu Cu Cu Cu Cu Cu Cu Cu Cu Cu Cu Cu Cu Cu Cu Cu Cu Cu Cu Cu Cu Cu Cu Cu Cu Cu Cu Cu Cu Cu Cu Cu Cu Cu Cu Cu Cu Cu Cu Cu Cu Cu Cu Cu Cu Cu Cu Cu Cu Cu Cu Cu Cu Cu Cu Cu Cu Cu Cu Cu Cu Cu Cu Cu Cu Cu Cu Cu Cu Cu Cu Cu Cu Cu Cu Cu Cu Cu Cu Cu Cu Cu Cu Cu Cu Cu Cu Cu Cu Cu Cu Cu Cu Cu Cu Cu Cu Cu Cu Cu Cu Cu Cu Cu Cu Cu Cu Cu Cu Cu Cu Cu Cu Cu Cu Cu Cu Cu Cu Cu Cu Cu Cu Cu Cu Cu Cu Cu Cu Cu Cu Cu Cu Cu Cu Cu Cu Cu Cu Cu Cu Cu Cu Cu Cu Cu Cu Cu Cu Cu Cu Cu Cu Cu Cu Cu Cu Cu Cu Cu Cu Cu Cu Cu Cu Cu Cu Cu Cu Cu Cu Cu Cu Cu Cu Cu Cu Cu Cu Cu Cu Cu Cu Cu Cu Cu Cu Cu In", "lowest_form_A": [[2.68, 0.61, 0.0], [0.89, 7.96, 0.0], [2.68, 6.13, 0.0], [0.89, 4.29, 0.0], [2.68, 2.72, 1.16], [0.89, 0.92, 1.52], [2.68, 8.12, 1.77], [0.89, 6.4, 1.9], [0.89, 6.4, 22.39], [2.68, 8.12, 22.52], [0.89, 0.92, 22.77], [2.68, 2.72, 23.13], [6.26, 0.61, 0.0], [4.47, 7.96, 0.0], [6.26, 6.13, 0.0], [4.47, 4.29, 0.0], [6.26, 2.72, 1.16], [4.47, 0.92, 1.52], [6.26, 8.12, 1.77], [4.47, 6.4, 1.9], [4.47, 6.4, 22.39], [6.26, 8.12, 22.52], [4.47, 0.92, 22.77], [6.26, 2.72, 23.13], [9.83, 0.61, 0.0], [8.04, 7.96, 0.0], [9.83, 6.13, 0.0], [8.04, 4.29, 0.0], [9.83, 2.72, 1.16], [8.04, 0.92, 1.52], [9.83, 8.12, 1.77], [8.04, 6.4, 1.9], [8.04, 6.4, 22.39], [9.83, 8.12, 22.52], [8.04, 0.92, 22.77], [9.83, 2.72, 23.13], [2.68, 4.81, 2.23], [0.89, 3.08, 2.73], [2.68, 1.21, 3.14], [0.89, 8.51, 3.48], [2.68, 6.78, 3.79], [0.89, 5.11, 4.09], [2.68, 3.37, 4.42], [0.9, 1.58, 4.8], [2.68, 8.9, 5.18], [0.89, 7.14, 5.57], [2.67, 5.4, 5.9], [0.9, 3.68, 6.2], [2.68, 1.93, 6.52], [0.9, 0.17, 6.89], [2.68, 7.5, 7.27], [0.88, 5.7, 7.7], [2.69, 3.97, 8.0], [0.91, 2.29, 8.29], [2.69, 0.56, 8.61], [0.92, 7.87, 8.95], [2.73, 6.03, 9.34], [0.9, 4.25, 9.86], [2.71, 2.63, 10.18], [0.92, 0.93, 10.34], [2.7, 8.19, 10.62], [0.99, 6.39, 10.95], [0.86, 8.49, 12.16], [2.71, 1.09, 12.14], [0.94, 2.81, 12.13], [1.05, 6.43, 13.41], [2.73, 8.22, 13.69], [0.91, 1.0, 13.94], [2.72, 2.67, 14.1], [0.91, 4.29, 14.41], [2.8, 6.05, 14.95], [0.93, 7.93, 15.35], [2.7, 0.6, 15.68], [0.91, 2.34, 15.98], [2.7, 4.0, 16.28], [0.89, 5.74, 16.55], [2.69, 7.53, 17.02], [0.9, 0.21, 17.4], [2.68, 1.96, 17.77], [0.9, 3.71, 18.08], [2.66, 5.42, 18.39], [0.89, 7.16, 18.7], [2.68, 8.92, 19.1], [0.9, 1.6, 19.49], [2.68, 3.39, 19.86], [0.89, 5.12, 20.19], [2.68, 6.79, 20.49], [0.89, 8.52, 20.81], [2.68, 1.22, 21.15], [0.9, 3.09, 21.56], [2.68, 4.81, 22.06], [6.26, 4.81, 2.23], [4.47, 3.08, 2.73], [6.26, 1.21, 3.14], [4.47, 8.51, 3.47], [6.26, 6.78, 3.8], [4.47, 5.11, 4.1], [6.26, 3.37, 4.42], [4.47, 1.58, 4.8], [6.26, 8.9, 5.18], [4.47, 7.14, 5.56], [6.27, 5.4, 5.9], [4.47, 3.67, 6.18], [6.26, 1.93, 6.51], [4.47, 0.18, 6.88], [6.26, 7.51, 7.25], [4.46, 5.7, 7.62], [6.26, 3.96, 7.98], [4.47, 2.29, 8.3], [6.26, 0.56, 8.59], [4.47, 7.88, 8.93], [6.22, 6.02, 9.27], [4.5, 4.27, 9.85], [6.25, 2.64, 10.19], [4.48, 0.93, 10.33], [6.27, 8.21, 10.58], [4.55, 6.42, 10.94], [4.5, 8.5, 12.15], [6.29, 1.09, 12.14], [4.54, 2.81, 12.14], [6.18, 4.7, 11.95], [4.67, 6.41, 13.32], [6.26, 8.27, 13.74], [4.49, 0.96, 13.95], [6.26, 2.67, 14.08], [4.53, 4.3, 14.45], [6.22, 6.07, 15.1], [4.49, 7.91, 15.37], [6.27, 0.61, 15.7], [4.48, 2.32, 15.99], [6.26, 3.98, 16.31], [4.47, 5.72, 16.7], [6.27, 7.55, 17.06], [4.47, 0.21, 17.41], [6.27, 1.96, 17.79], [4.47, 3.68, 18.11], [6.28, 5.42, 18.39], [4.47, 7.17, 18.74], [6.27, 8.92, 19.12], [4.47, 1.59, 19.5], [6.26, 3.39, 19.87], [4.47, 5.12, 20.19], [6.26, 6.79, 20.49], [4.47, 8.52, 20.82], [6.26, 1.22, 21.15], [4.47, 3.09, 21.56], [6.26, 4.81, 22.06], [9.83, 4.81, 2.23], [8.05, 3.08, 2.73], [9.83, 1.2, 3.14], [8.05, 8.51, 3.48], [9.83, 6.78, 3.8], [8.05, 5.11, 4.09], [9.84, 3.37, 4.42], [8.05, 1.58, 4.8], [9.84, 8.9, 5.2], [8.06, 7.14, 5.57], [9.84, 5.4, 5.9], [8.05, 3.67, 6.19], [9.84, 1.95, 6.51], [8.05, 0.18, 6.88], [9.84, 7.49, 7.31], [8.06, 5.7, 7.67], [9.83, 3.98, 8.01], [8.04, 2.28, 8.29], [9.84, 0.57, 8.57], [8.03, 7.87, 8.93], [9.81, 6.0, 9.46], [8.03, 4.24, 9.86], [9.83, 2.59, 10.13], [8.03, 0.93, 10.34], [9.83, 8.28, 10.51], [7.86, 6.35, 10.92], [8.07, 8.46, 12.17], [9.81, 1.16, 12.13], [7.96, 2.9, 12.14], [9.84, 4.38, 11.83], [7.66, 6.32, 13.28], [9.84, 8.37, 13.82], [8.05, 0.99, 13.95], [9.83, 2.72, 14.04], [8.01, 4.29, 14.43], [9.77, 6.06, 14.79], [8.03, 7.89, 15.34], [9.84, 0.66, 15.72], [8.05, 2.33, 15.99], [9.84, 4.01, 16.24], [8.08, 5.73, 16.63], [9.84, 7.53, 16.96], [8.06, 0.21, 17.4], [9.84, 1.99, 17.78], [8.06, 3.7, 18.1], [9.85, 5.42, 18.37], [8.07, 7.16, 18.72], [9.84, 8.92, 19.09], [8.06, 1.6, 19.49], [9.84, 3.4, 19.87], [8.06, 5.12, 20.19], [9.84, 6.79, 20.49], [8.05, 8.52, 20.81], [9.84, 1.22, 21.15], [8.05, 3.09, 21.56], [9.83, 4.82, 22.06], [-0.97, 6.65, 12.26], [2.77, 4.78, 12.16]], "top_of_the_easiest_route_A": [[2.68, 0.61, 0.0], [0.89, 7.96, 0.0], [2.68, 6.13, 0.0], [0.89, 4.29, 0.0], [2.68, 2.72, 1.16], [0.89, 0.92, 1.52], [2.68, 8.12, 1.77], [0.89, 6.4, 1.9], [0.89, 6.4, 22.39], [2.68, 8.12, 22.52], [0.89, 0.92, 22.77], [2.68, 2.72, 23.13], [6.26, 0.61, 0.0], [4.47, 7.96, 0.0], [6.26, 6.13, 0.0], [4.47, 4.29, 0.0], [6.26, 2.72, 1.16], [4.47, 0.92, 1.52], [6.26, 8.12, 1.77], [4.47, 6.4, 1.9], [4.47, 6.4, 22.39], [6.26, 8.12, 22.52], [4.47, 0.92, 22.77], [6.26, 2.72, 23.13], [9.83, 0.61, 0.0], [8.04, 7.96, 0.0], [9.83, 6.13, 0.0], [8.04, 4.29, 0.0], [9.83, 2.72, 1.16], [8.04, 0.92, 1.52], [9.83, 8.12, 1.77], [8.04, 6.4, 1.9], [8.04, 6.4, 22.39], [9.83, 8.12, 22.52], [8.04, 0.92, 22.77], [9.83, 2.72, 23.13], [2.68, 4.81, 2.22], [0.9, 3.08, 2.72], [2.69, 1.21, 3.14], [0.9, 8.51, 3.47], [2.69, 6.78, 3.79], [0.9, 5.11, 4.09], [2.69, 3.38, 4.42], [0.9, 1.58, 4.79], [2.69, 8.9, 5.19], [0.91, 7.15, 5.55], [2.71, 5.41, 5.89], [0.9, 3.68, 6.17], [2.69, 1.96, 6.5], [0.9, 0.19, 6.87], [2.69, 7.5, 7.3], [0.94, 5.71, 7.62], [2.69, 4.0, 8.0], [0.88, 2.31, 8.26], [2.69, 0.59, 8.54], [0.87, 7.89, 8.92], [2.58, 6.05, 9.45], [0.86, 4.26, 9.85], [2.68, 2.59, 10.05], [0.88, 0.98, 10.33], [2.67, 8.35, 10.5], [0.51, 6.36, 10.95], [0.9, 8.51, 12.15], [0.8, 2.83, 12.14], [2.52, 6.66, 12.14], [0.52, 6.37, 13.34], [2.67, 8.34, 13.8], [0.88, 0.98, 13.96], [2.68, 2.6, 14.24], [0.86, 4.26, 14.43], [2.59, 6.05, 14.84], [0.88, 7.89, 15.38], [2.69, 0.59, 15.75], [0.89, 2.31, 16.03], [2.69, 4.0, 16.3], [0.94, 5.71, 16.68], [2.7, 7.5, 16.99], [0.9, 0.19, 17.43], [2.69, 1.96, 17.8], [0.9, 3.68, 18.12], [2.71, 5.41, 18.4], [0.91, 7.15, 18.74], [2.69, 8.9, 19.1], [0.9, 1.58, 19.51], [2.69, 3.38, 19.88], [0.9, 5.11, 20.2], [2.69, 6.78, 20.5], [0.9, 8.51, 20.82], [2.69, 1.21, 21.15], [0.9, 3.08, 21.56], [2.68, 4.81, 22.07], [6.26, 4.81, 2.22], [4.47, 3.08, 2.73], [6.25, 1.21, 3.14], [4.47, 8.51, 3.48], [6.25, 6.78, 3.79], [4.47, 5.11, 4.08], [6.26, 3.37, 4.42], [4.48, 1.58, 4.8], [6.26, 8.9, 5.18], [4.47, 7.14, 5.57], [6.24, 5.41, 5.88], [4.48, 3.69, 6.19], [6.26, 1.94, 6.51], [4.49, 0.17, 6.88], [6.27, 7.5, 7.28], [4.48, 5.73, 7.72], [6.28, 4.0, 7.99], [4.49, 2.29, 8.27], [6.28, 0.54, 8.61], [4.5, 7.88, 8.96], [6.37, 6.03, 9.42], [4.51, 4.25, 9.79], [6.3, 2.62, 10.09], [4.5, 0.95, 10.33], [6.28, 8.17, 10.64], [4.5, 6.36, 10.89], [4.42, 8.46, 12.15], [6.22, 1.15, 12.15], [5.6, 3.71, 12.14], [6.48, 5.94, 12.15], [4.5, 6.36, 13.4], [6.28, 8.17, 13.66], [4.5, 0.95, 13.96], [6.31, 2.62, 14.2], [4.52, 4.25, 14.5], [6.37, 6.03, 14.87], [4.5, 7.88, 15.34], [6.28, 0.54, 15.68], [4.5, 2.29, 16.03], [6.28, 4.0, 16.31], [4.48, 5.73, 16.57], [6.27, 7.5, 17.01], [4.49, 0.17, 17.41], [6.26, 1.94, 17.78], [4.48, 3.69, 18.1], [6.24, 5.41, 18.41], [4.47, 7.14, 18.72], [6.26, 8.9, 19.11], [4.48, 1.58, 19.49], [6.26, 3.38, 19.87], [4.47, 5.11, 20.21], [6.25, 6.78, 20.5], [4.47, 8.51, 20.82], [6.26, 1.21, 21.15], [4.47, 3.08, 21.56], [6.26, 4.81, 22.07], [9.83, 4.81, 2.23], [8.04, 3.08, 2.72], [9.83, 1.21, 3.13], [8.04, 8.51, 3.46], [9.84, 6.78, 3.79], [8.04, 5.11, 4.09], [9.83, 3.38, 4.41], [8.04, 1.58, 4.78], [9.83, 8.91, 5.16], [8.04, 7.15, 5.54], [9.84, 5.41, 5.89], [8.04, 3.67, 6.17], [9.83, 1.94, 6.48], [8.04, 0.18, 6.87], [9.83, 7.55, 7.21], [8.02, 5.71, 7.6], [9.83, 3.95, 7.97], [8.05, 2.3, 8.28], [9.83, 0.6, 8.57], [8.06, 7.88, 8.94], [9.84, 6.04, 9.13], [8.07, 4.29, 9.87], [9.8, 2.66, 10.21], [8.03, 0.94, 10.36], [9.85, 8.33, 10.55], [8.45, 6.39, 10.95], [8.07, 8.45, 12.15], [9.79, 1.13, 12.15], [7.98, 2.92, 12.14], [9.8, 4.6, 12.16], [8.45, 6.39, 13.35], [9.85, 8.33, 13.75], [8.03, 0.94, 13.94], [9.8, 2.66, 14.08], [8.07, 4.29, 14.43], [9.85, 6.04, 15.17], [8.07, 7.89, 15.35], [9.83, 0.61, 15.72], [8.05, 2.3, 16.01], [9.83, 3.95, 16.32], [8.02, 5.71, 16.69], [9.83, 7.55, 17.07], [8.04, 0.19, 17.42], [9.83, 1.94, 17.81], [8.04, 3.67, 18.12], [9.84, 5.41, 18.4], [8.04, 7.15, 18.74], [9.84, 8.91, 19.13], [8.04, 1.58, 19.51], [9.83, 3.38, 19.88], [8.04, 5.11, 20.2], [9.84, 6.78, 20.5], [8.04, 8.51, 20.82], [9.83, 1.21, 21.16], [8.04, 3.08, 21.56], [9.83, 4.81, 22.06], [2.73, 1.21, 12.15], [3.02, 4.18, 12.14]]}, "run_times": ["search for forms and paths on the learned potential PET-MAD, 24 runs (107 to 205 atoms): 1 to 5,518 s each on 8 vCPUs (AMD EPYC, AMD EPYC 9755).", "search for forms and paths on the learned potential PET-MAD, 3 runs (203 to 205 atoms): 39 to 24,043 s each on 16 vCPUs (AMD EPYC 9755).", "force constants on the learned potential PET-MAD, from which DFT's optimiser starts, 30 runs (203 to 205 atoms): 82 to 534 s each on 8 vCPUs (AMD EPYC 9755).", "r²SCAN relaxations of forms, paths and saddles in the DFT code, 35 runs (203 to 205 atoms): 11 to 260 s each on one H100.", "r²SCAN single point, with a search for lower electronic states, in the DFT code, 28 runs (107 to 205 atoms): 34 to 60 s each on one H100.", "PBEsol stresses of the perfect crystal, for its lattice, in the DFT code (1 atoms): 4 s on 16 vCPUs (AMD EPYC).", "PBEsol single point, with a search for lower electronic states, in the DFT code, 10 runs (203 to 205 atoms): 30 to 44 s each on one H100.", "RPBE stresses of the perfect crystal, for its lattice, in the DFT code (1 atoms): 5 s on 16 vCPUs (AMD EPYC).", "RPBE single point, with a search for lower electronic states, in the DFT code, 10 runs (203 to 205 atoms): 31 to 35 s each on one H100.", "r²SCAN single point, with a search for lower electronic states, in the DFT code, 5 runs (107 to 204 atoms): 30 to 47 s each on one H200.", "PBEsol single point, with a search for lower electronic states, in the DFT code (204 atoms): 31 s on one H200.", "RPBE single point, with a search for lower electronic states, in the DFT code (204 atoms): 33 s on one H200.", "r²SCAN relaxations of forms, paths and saddles in the DFT code, 5 runs (107 to 108 atoms): 109 to 259 s each on 8 vCPUs (AMD EPYC).", "PBEsol single point, with a search for lower electronic states, in the DFT code, 4 runs (107 to 108 atoms): 311 to 441 s each on 8 vCPUs (AMD EPYC).", "RPBE single point, with a search for lower electronic states, in the DFT code, 4 runs (107 to 108 atoms): 323 to 346 s each on 8 vCPUs (AMD EPYC).", "r²SCAN single point, with a search for lower electronic states, in the DFT code (108 atoms): 371 s on 16 vCPUs (AMD EPYC)."]}